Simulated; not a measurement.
{"formula": "Ni3TeO6", "space_group": "R3", "property": "band gap", "method": {"name": "HSE06, without phonons or spin–orbit coupling, but for the values that name the coupling", "program": "dft", "known_error": "In our tests on 44 magnetic insulators of 3d metals, HSE06 missed the measured gap, mostly an edge of absorption, by 0.7 eV on average, and was usually too wide."}, "notes": ["Whether the gap is direct is judged in the zone of the magnetic cell, which is twice as large as the crystal's primitive cell and folds its bands.", "Excitations within a partly filled d shell can absorb light far below this gap.", "That is with the moments along c, and is only an estimate, since a magnet's band edges may be other states in the two methods.", "The remaining notes are on the crystal's structure and ground state.", "r²SCAN+U can choose the wrong magnetic order, or give one to a crystal that really has none."], "caution": "The crystal's structure or ground state is in some doubt; see the notes after the results.", "structure": {"cell": {"a": 5.117, "c": 13.805}, "sites": [["Ni", "3a", 0, 0, 0], ["Ni", "3a", 0, 0, 0.2025], ["Ni", "3a", 0, 0, 0.4933], ["Te", "3a", 0, 0, 0.694], ["O", "9b", 0.0308, 0.6916, 0.764], ["O", "9b", 0.0405, 0.3706, 0.2694]], "relaxed_in": "r²SCAN+U (U = 2.4 eV on Ni)", "starting_structure": "a measured one from the Crystallography Open Database"}, "values": {"band_gap_eV": 3.37, "gap_type": "indirect", "least_direct_gap_eV": 3.45, "band_gap_with_spin_orbit_eV": 3.36, "sizes_of_the_largest_moments_within_atomic_spheres_μB": {"Ni": 1.71}}, "measured": ["The measured optical gap is about 2.6 eV, the onset of strong interband transitions, at 4.2 and 300 K, from optical transmittance, on a single crystal, taken here to be of the form with space group R3 (Yokosuk et al., Physical Review Letters, 2016).", "A measured optical gap includes the effect of vibrations, which usually narrow it, by as much as 1 eV in the widest gaps. The exciton's binding lowers it too, and only some calculations include that. It can lie above a calculated one where the gap is indirect or forbidden, or where it is read from a Tauc plot, which depends on the kind of transition that is assumed.", "Measured: band gap 2.6 eV (single crystal, optical transmittance).", "Measured: ordered moment 2.03 μB (for Ni, neutron powder diffraction).", "Measured: ordered moment 1.93 μB (for Ni, taken as equal on the three Ni sites, at 1.5 K, by neutron diffraction, on a powder)."], "ground_state": {"method": "r²SCAN+U", "program": "dft", "energy_above_hull_meV_per_atom": 0, "band_gap_eV": 2.37, "band_gap_with_spin_orbit_eV": 2.37, "magnetic_order": "antiferromagnetic"}, "notes_on_the_results": {"notes": ["The gap with spin–orbit coupling is HSE06's, less the 0.01 eV that the coupling takes from the gap in r²SCAN+U on this structure.", "The remaining notes are on the crystal's structure and ground state.", "Learned potentials relaxed some other structures of this formula and put them higher, and DFT didn't calculate them, so one may still be lower."]}, "run_times": {"this_property": ["HSE06 single point with band energies (20 atoms, 32 k-points, bands at 1 k-point, spin-polarised): 99 s on 16 vCPUs (AMD EPYC)."]}}